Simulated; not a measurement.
{"material": "amorphous W₆₄Ni₃₆", "nominal_atomic_percent": {"Ni": 36.0, "W": 64.0}, "how_its_cells_were_made": "The learned potential PET-MAD-S 1.6 cooled 6 melts of about 100 atoms (starting temperature 2500 to 2900 K) at 20 to 22 K/ps, with its pressure corrected to DFT's, to 45% of their starting temperature, and then to 300 K in a few ps. VASP, in r²SCAN at one k-point, without spin, then relaxed each glass's atoms and volume at 0 K. So fast a quench leaves more disorder than a real glass has, and the composition may really crystallise or unmix.", "cell": "Number 3 of 5. One cell's values scatter about the glass's.", "atoms_in_the_cell": {"Ni": 36, "W": 64}, "structure": {"method": "A learned potential's quench, relaxed in r²SCAN by VASP.", "cubic_cell_side_angstrom": 11.241, "positions_angstrom": {"Ni": [[1.0, 7.73, 7.89], [8.26, 10.78, 7.01], [0.14, 7.38, 5.52], [6.4, 0.75, 10.64], [9.24, 6.4, 5.14], [5.84, 4.66, 5.28], [3.87, 10.73, 5.97], [3.19, 7.81, 3.01], [7.48, 6.98, 8.64], [4.73, 8.61, 5.18], [9.66, 10.5, 9.25], [8.66, 6.45, 2.69], [9.56, 8.39, 4.06], [3.23, 4.86, 5.84], [2.06, 5.67, 3.65], [1.44, 3.03, 10.38], [3.24, 6.21, 10.67], [4.54, 6.33, 4.15], [7.99, 8.01, 6.51], [9.49, 5.82, 9.83], [3.64, 3.9, 10.8], [4.6, 0.32, 1.0], [2.88, 9.96, 4.08], [7.66, 5.43, 6.63], [10.49, 6.08, 0.69], [8.83, 9.7, 0.2], [7.79, 8.87, 2.32], [11.12, 6.56, 3.23], [7.54, 2.89, 10.86], [1.4, 1.73, 8.31], [5.15, 4.49, 7.54], [4.02, 1.58, 10.24], [1.15, 5.51, 7.02], [4.04, 8.02, 0.7], [10.97, 4.81, 5.0], [9.46, 3.09, 6.47]], "W": [[1.32, 9.71, 6.23], [10.85, 3.74, 8.44], [6.9, 7.06, 4.34], [8.43, 1.72, 8.71], [0.16, 10.15, 0.52], [5.26, 7.7, 9.71], [0.88, 5.77, 9.73], [10.88, 1.28, 9.87], [9.57, 11.04, 2.57], [5.55, 2.75, 1.18], [5.22, 9.52, 2.94], [7.38, 9.73, 9.39], [6.09, 7.07, 1.6], [10.65, 0.82, 7.16], [7.57, 9.68, 4.65], [10.44, 10.61, 5.01], [0.75, 8.94, 3.38], [1.82, 0.91, 5.4], [10.61, 2.13, 4.22], [10.05, 3.57, 10.91], [8.0, 7.4, 11.08], [2.83, 9.91, 1.51], [6.92, 2.77, 6.65], [5.47, 6.78, 6.78], [1.17, 0.3, 2.87], [4.04, 3.82, 3.62], [3.31, 0.51, 8.01], [1.33, 4.62, 1.04], [8.8, 0.82, 0.18], [2.83, 3.76, 8.38], [10.06, 9.0, 7.29], [8.46, 2.51, 2.19], [5.96, 0.26, 5.36], [10.04, 6.26, 7.5], [8.37, 1.15, 4.85], [5.79, 5.24, 10.73], [6.8, 0.32, 2.38], [10.35, 4.36, 2.56], [3.98, 0.97, 3.42], [6.34, 4.8, 2.73], [2.17, 8.43, 10.12], [3.76, 5.54, 1.69], [3.41, 8.86, 7.66], [8.09, 4.94, 0.83], [1.99, 0.44, 10.9], [7.93, 4.37, 8.76], [10.56, 8.16, 9.94], [4.13, 2.33, 6.13], [10.09, 8.25, 1.64], [6.22, 2.45, 3.99], [5.92, 0.65, 8.13], [2.85, 2.33, 1.37], [0.02, 1.94, 1.32], [3.26, 6.32, 8.2], [5.64, 2.99, 9.31], [4.36, 10.29, 9.9], [1.62, 3.14, 3.64], [0.98, 10.3, 8.77], [1.46, 7.41, 1.16], [6.19, 9.58, 0.47], [8.39, 4.17, 4.45], [2.61, 7.3, 5.57], [1.09, 3.23, 6.28], [5.99, 9.34, 7.24]]}}, "density": {"method": "The volume that VASP's r²SCAN gave after the learned potential's quench.", "known_error": "Against 31 measured amorphous metals it was 3% high on average, and its root-mean-square error in a change was 9%.", "g_per_cm3": 16.2}, "resistivity": {"method": "Calculated by the Kubo–Greenwood formula, in r²SCAN without spin, by our plane-wave PAW DFT code, at 500 eV on a shifted 3×3×3 mesh. The formula's delta function is broadened to a half-width of 0.1 eV at 1/e of its height. The conductivity is averaged over the axes. The structure is VASP's relaxed one, with no thermal motion, so the temperature enters only by the Fermi function. Spin–orbit coupling, localisation beyond the cell, and a real sample's impurities, voids and surfaces are left out.", "known_error": "It narrowly missed our bar on 93 measured amorphous metals with under 40% of Mn, Fe and Co. It was about 10% low on average, and the root-mean-square error of the logarithm was 26% (32% among films), against 53% for one constant. By a split made afterwards, the 71 that are based on transition metals give 21% against 28%, with 83% of clearly different pairs in the right order, where our bar is 85%. All ten that measure over 300 µΩ cm came out at 0.4 to 0.7 of that. Only one of the 93 held nitrogen, and none was a boride or phosphide of an early transition metal.", "cautions": ["Some of these results are doubtful; see the notes after them."], "at_300_k_microohm_cm": 143.0, "at_other_broadenings_microohm_cm": {"0.05 eV": 152.0, "0.2 eV": 137.0, "0.4 eV": 133.0}, "notes_on_the_results": {"cautions": ["In this cell, the program found no broadening at which the conductivity is level at 300 K.", "Among the checked alloys that were calculated at 100 to 200 µΩ cm, one constant did as well as this method (22%), so a small difference from another such alloy may not be real."]}}, "density_of_states": {"method": "Our sums over the same levels, in r²SCAN without spin, by our plane-wave PAW DFT code, each broadened by exp(−x²/s²) with s = 0.15 eV, and counting both spins.", "known_error": "It wasn't checked against measurements. A measured Sommerfeld coefficient is larger than the bare one, by the electrons' coupling to vibrations and spins.", "at_the_fermi_level_per_ev_and_atom": 0.79}, "run_times": ["r²SCAN ground state and Kubo–Greenwood sums in our DFT code (100 atoms): 297 s on 16 vCPUs (AMD EPYC)."]}